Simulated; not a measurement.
{"material": "RhGe on 3C-SiC(110)", "family": "contacts to silicon carbide", "design": {"semiconductor": "3C-SiC", "face": "(110)", "contact": "RhGe"}, "name": "RhGe on 3C-SiC(110)", "semiconductor": "3C-SiC", "semiconductor_face": "(110)", "contact": "RhGe", "contact_structure": "MnP type", "contact_space_group": "Pnma", "spin": "none, so any magnetic order is left out", "terminating_element": null, "segregated_element": null, "method": "Periodic cells of alternating semiconductor and contact, each with two interfaces and its own orientation of the contact, which takes the strain. The learned potential PET-MAD chose each cell's endings and arrangement. Our DFT code then relaxed all but the semiconductor's middle in r²SCAN (PAW, 480 eV). A barrier joins r²SCAN's Fermi level to the bulk's HSE06 band edges through the electrostatic potential in that middle, with spin–orbit coupling in the valence edge. It and the interface energy are means of the cell's two interfaces. The interface energy is against the bulk semiconductor and the strained contact, whose strain energy is the learned potential's, at the chemical potentials given, which are in the middle of any range that is left free, and against the pure element for any added atoms. That with no reservoir has each cell at the potentials that favour it least, of those that the two crystals allow. A relaxation has settled once its forces are under 0.12 eV/Å and the next step promises under 0.03 eV, or once they are under 0.35 eV/Å and two steps have gained under 0.03 eV.", "check_against_measurements": {"summary": "This method failed its comparison with measurements on such contacts. Against 8 published barriers of cleanly laid or reacted contacts on bare 6H-SiC, it was 0.39 eV off (root mean square), and 0.18 eV too high on average. Seven more, on oxygen-covered 3C-SiC, were 0.71 eV too low. Over all 15, the difference between two contacts was 0.51 eV off, which is worse than the 0.41 eV of predicting none, and had the right sign in only 12 of 23 pairs that differ by 0.2 eV or more. Most compounds, and interface energies, are unchecked. The calculated gaps are 0.11 to 0.14 eV under the measured ones in Hara's thesis (Kyoto University). So these values are this method's, and aren't known to be a real contact's.", "properties": {}}, "notes": ["every interface is clean and at 0 K; the search lets the outer 3 to 4 Å of each crystal mix, which for a reactive metal can take up most or all of the contact, as that may be only 11 Å thick", "the search is short and can miss the lowest arrangement, and the barriers have no image lowering or band bending", "the k-mesh is shifted to leave out the zone's centre, so states at a band's very edge aren't sampled; a negative barrier means that the Fermi level lies in the band, and its size is rough", "VASP supplied the band edges' small steps from the k-mesh to the true extrema, and the spin–orbit shift"], "caution": "Some of these results are doubtful; see the notes after them.", "electron_barrier_eV": 0.8, "hole_barrier_eV": 1.42, "hse06_band_gap_eV": 2.22, "interface_energy_J_per_m2": 1.81, "interface_energy_with_no_reservoir_J_per_m2": 2.48, "values_are": "means over the cells", "cells_without_a_result": 0, "barrier_standard_error_eV": 0.19, "barrier_standard_error_is": "from the 0.27 eV by which such a contact's cells usually scatter", "chemical_potentials_against_the_elements_eV": {"Si": -0.36, "C": -0.36, "Rh": -0.56, "Ge": -0.56}, "cells": [{"contact_face": "(100)", "contact_strains_percent": [4.7, -0.1], "area_angstrom2": 67.0, "formula": "C61Ge30Rh36Si66", "electron_barrier_eV": 0.84, "hole_barrier_eV": 1.38, "interface_energy_J_per_m2": 1.92, "rough_electron_barriers_at_the_semiconductors_upper_and_lower_faces_from_the_field_in_its_middle_eV": [0.76, 0.92], "k_mesh": [4, 4, 1], "largest_force_eV_per_angstrom": 0.08, "relaxation_settled": true, "thickest_mixed_layer_angstrom": 1.0, "contact_atoms": 66, "contact_atoms_over_3.6_angstrom_from_the_semiconductors": 43, "structure_from_the_learned_potential": {"lattice_angstrom": [[-6.157, 4.354, 0.0], [-3.079, -8.707, 0.0], [0.144, -5.187, 35.445]], "species": ["Rh", "Rh", "Rh", "Rh", "Rh", "Rh", "Ge", "Ge", "Ge", "Ge", "Ge", "Ge", "Rh", "Rh", "Rh", "Rh", "Rh", "Rh", "Si", "Si", "Si", "Si", "C", "C", "Si", "Si", "Si", "Si", "C", "C", "C", "Si", "Si", "C", "C", "C", "C", "C", "Si", "Si", "Si", "Si", "C", "Si", "C", "Si", "C", "Si", "C", "Si", "C", "Si", "C", "Si", "C", "Si", "C", "Si", "C", "Si", "C", "Si", "C", "Si", "C", "Si", "C", "Si", "C", "Si", "C", "Si", "C", "Si", "C", "Si", "C", "Si", "C", "Si", "C", "Si", "C", "Si", "C", "Si", "C", "Si", "C", "Si", "C", "Si", "C", "Si", "C", "Si", "C", "Si", "C", "Si", "C", "Si", "C", "Si", "C", "Si", "C", "Si", "C", "Si", "C", "Si", "C", "Si", "C", "Si", "C", "Si", "C", "Si", "C", "Si", "C", "Si", "C", "C", "Si", "C", "C", "Si", "C", "Si", "C", "Si", "Si", "Si", "Si", "C", "C", "Si", "C", "C", "Si", "Si", "Rh", "Rh", "Si", "Rh", "Rh", "Rh", "Rh", "Ge", "Ge", "Ge", "Ge", "Ge", "Ge", "Rh", "Rh", "Rh", "Rh", "Rh", "Rh", "Ge", "Ge", "Ge", "Ge", "Ge", "Ge", "Rh", "Rh", "Rh", "Rh", "Rh", "Rh", "Ge", "Ge", "Ge", "Ge", "Ge", "Ge", "Rh", "Rh", "Rh", "Rh", "Rh", "Rh", "Ge", "Ge", "Ge", "Ge", "Ge", "Ge"], "cartesian_positions_angstrom": [[-5.112, 0.126, -14.308], [-1.814, -2.549, -14.282], [-7.96, -1.29, -14.09], [-4.633, -7.101, -14.089], [-7.526, -5.437, -14.084], [-4.64, -3.944, -14.058], [-2.779, -0.336, -13.305], [-8.714, -3.435, -13.077], [-5.845, -1.903, -12.895], [-6.082, 1.798, -12.733], [-2.733, -3.994, -12.459], [-5.447, -5.52, -12.43], [-4.746, -0.116, -11.652], [-1.952, -1.751, -11.476], [-4.358, 2.616, -11.285], [-4.6, -7.45, -10.946], [-4.731, -3.031, -10.866], [-7.774, -3.12, -10.809], [-6.217, 3.905, -10.22], [-2.997, -4.296, -9.986], [-6.226, -4.52, -9.985], [-3.05, -0.124, -9.947], [-1.52, -3.221, -9.904], [-4.551, 1.051, -9.866], [-6.178, 0.114, -9.854], [-4.61, -6.563, -8.632], [-7.7, -2.193, -8.58], [-4.63, -2.169, -8.558], [-3.091, -5.444, -8.506], [-6.158, 3.231, -8.447], [-6.171, -1.083, -8.438], [-4.607, 2.167, -8.415], [-1.541, -2.186, -8.393], [-6.141, -5.464, -8.405], [-3.071, -1.115, -8.381], [-4.617, -7.614, -6.996], [-4.616, -3.26, -6.975], [-7.696, -3.262, -6.975], [-3.079, -8.695, -6.961], [-3.083, -4.363, -6.942], [-6.148, -4.342, -6.922], [-3.082, 0.008, -6.902], [-4.62, 1.084, -6.884], [-6.158, -0.01, -6.891], [-1.541, -3.287, -6.88], [-4.612, -2.18, -5.402], [-6.156, -5.436, -5.385], [-4.622, 2.188, -5.374], [-6.156, -1.105, -5.374], [-1.538, -2.174, -5.373], [-3.084, -5.447, -5.399], [-4.619, -6.534, -5.417], [-3.075, -1.087, -5.373], [-7.7, -2.184, -5.408], [-6.159, 3.28, -5.396], [-3.079, 0.0, -3.848], [-4.618, -3.265, -3.848], [-6.157, -4.354, -3.848], [-4.618, 1.088, -3.848], [0.0, 0.0, -3.848], [-1.539, -3.265, -3.848], [-3.079, -4.354, -3.848], [-1.539, 1.088, -3.848], [-6.157, 0.0, -3.848], [-7.696, -3.265, -3.848], [-4.618, -6.531, -2.309], [-3.079, -1.088, -2.309], [-4.618, -2.177, -2.309], [-6.157, -5.442, -2.309], [-7.696, -2.177, -2.309], [-6.157, 3.265, -2.309], [-1.539, -2.177, -2.309], [-3.079, -5.442, -2.309], [-4.618, 2.177, -2.309], [-6.157, -1.088, -2.309], [-3.079, -4.354, -0.77], [-1.539, 1.088, -0.77], [-3.079, 0.0, -0.77], [-4.618, -3.265, -0.77], [-6.157, 0.0, -0.77], [-7.696, -3.265, -0.77], [0.0, 0.0, -0.77], [-1.539, -3.265, -0.77], [-6.157, -4.354, -0.77], [-4.618, 1.088, -0.77], [-1.539, -2.177, 0.77], [-3.079, -5.442, 0.77], [-4.618, -6.531, 0.77], [-3.079, -1.088, 0.77], [-4.618, 2.177, 0.77], [-6.157, -1.088, 0.77], [-7.696, -2.177, 0.77], [-6.157, 3.265, 0.77], [-4.618, -2.177, 0.77], [-6.157, -5.442, 0.77], [0.0, 0.0, 2.309], [-1.539, -3.265, 2.309], [-3.079, -4.354, 2.309], [-1.539, 1.088, 2.309], [-6.157, -4.354, 2.309], [-4.618, 1.088, 2.309], [-6.157, 0.0, 2.309], [-7.696, -3.265, 2.309], [-3.079, 0.0, 2.309], [-4.618, -3.265, 2.309], [-7.696, -2.177, 3.848], [-6.157, 3.265, 3.848], [-1.539, -2.177, 3.848], [-3.079, -5.442, 3.848], [-4.618, -2.177, 3.848], [-6.157, -5.442, 3.848], [-4.618, 2.177, 3.848], [-6.157, -1.088, 3.848], [-4.618, -6.531, 3.848], [-3.079, -1.088, 3.848], [-6.162, -0.003, 5.382], [-7.694, -3.254, 5.413], [0.01, 0.007, 5.397], [-1.536, -3.26, 5.386], [-3.085, -0.006, 5.393], [-4.622, -3.268, 5.394], [-6.158, -4.351, 5.38], [-4.619, 1.07, 5.359], [-3.075, -4.348, 5.384], [-1.538, 1.087, 5.418], [-6.17, -5.455, 6.887], [-1.525, -2.13, 6.908], [-3.098, -1.116, 6.904], [-6.11, 3.256, 6.897], [-4.595, 2.141, 6.901], [-3.064, -5.434, 6.933], [-4.64, -2.191, 6.952], [-6.175, -1.101, 6.938], [-7.708, -2.181, 6.981], [-4.617, -6.528, 6.992], [-3.1, -4.26, 8.383], [-6.108, 0.083, 8.389], [-4.583, 1.068, 8.401], [-1.543, -3.157, 8.43], [-6.224, -4.423, 8.433], [-4.681, -3.291, 8.494], [-7.676, -3.24, 8.581], [-3.188, -0.171, 8.554], [-5.935, 4.08, 8.598], [-4.522, -7.472, 9.143], [-1.521, -1.471, 9.856], [-7.14, -2.216, 10.141], [-4.753, 2.405, 10.086], [-4.681, -1.92, 10.13], [-4.704, -4.812, 10.19], [-1.515, -4.2, 10.228], [-5.417, 0.221, 11.229], [-2.671, 1.754, 11.19], [-2.842, -5.47, 11.684], [-5.751, 3.795, 11.732], [-2.542, -2.194, 11.869], [-5.616, -3.362, 11.994], [-1.731, 0.032, 12.756], [-7.905, -2.92, 12.736], [-4.574, -1.38, 12.944], [-7.386, 0.239, 12.972], [-4.505, 1.74, 12.94], [-4.807, -5.581, 12.983], [-6.886, -4.894, 14.084], [-6.706, 2.387, 13.993], [-3.518, -3.624, 14.113], [-3.758, -7.111, 14.602], [-3.627, 0.195, 14.633], [-6.585, -1.4, 14.639], [-1.484, -0.468, 15.69], [-4.35, -1.921, 15.726], [-7.77, -3.299, 15.647], [-4.931, -5.014, 15.703], [-4.839, 2.225, 15.739], [-1.52, -3.582, 15.738], [-2.634, 1.617, 16.811], [-5.564, 0.087, 16.829], [-2.655, -5.523, 16.793], [-5.716, 3.815, 17.406], [-2.485, -2.091, 17.438], [-5.717, -3.363, 17.375], [-1.766, 0.04, 18.514], [-4.625, -1.427, 18.532], [-7.945, -2.825, 18.429], [-4.618, -5.499, 18.423], [-4.574, 1.702, 18.522], [-7.46, 0.251, 18.55], [-6.82, -4.902, 19.493], [-6.71, 2.378, 19.608], [-3.538, -3.571, 19.637], [-3.783, -7.048, 20.115], [-3.626, 0.187, 20.233], [-6.576, -1.439, 20.189]]}, "structure_relaxed_in_r2scan": {"lattice_angstrom": [[-6.157, 4.354, 0.0], [-3.079, -8.707, 0.0], [0.149, -5.141, 35.396]], "species": ["Rh", "Rh", "Rh", "Rh", "Rh", "Rh", "Ge", "Ge", "Ge", "Ge", "Ge", "Ge", "Rh", "Rh", "Rh", "Rh", "Rh", "Rh", "Si", "Si", "Si", "Si", "C", "C", "Si", "Si", "Si", "Si", "C", "C", "C", "Si", "Si", "C", "C", "C", "C", "C", "Si", "Si", "Si", "Si", "C", "Si", "C", "Si", "C", "Si", "C", "Si", "C", "Si", "C", "Si", "C", "Si", "C", "Si", "C", "Si", "C", "Si", "C", "Si", "C", "Si", "C", "Si", "C", "Si", "C", "Si", "C", "Si", "C", "Si", "C", "Si", "C", "Si", "C", "Si", "C", "Si", "C", "Si", "C", "Si", "C", "Si", "C", "Si", "C", "Si", "C", "Si", "C", "Si", "C", "Si", "C", "Si", "C", "Si", "C", "Si", "C", "Si", "C", "Si", "C", "Si", "C", "Si", "C", "Si", "C", "Si", "C", "Si", "C", "Si", "C", "Si", "C", "C", "Si", "C", "C", "Si", "C", "Si", "C", "Si", "Si", "Si", "Si", "C", "C", "Si", "C", "C", "Si", "Si", "Rh", "Rh", "Si", "Rh", "Rh", "Rh", "Rh", "Ge", "Ge", "Ge", "Ge", "Ge", "Ge", "Rh", "Rh", "Rh", "Rh", "Rh", "Rh", "Ge", "Ge", "Ge", "Ge", "Ge", "Ge", "Rh", "Rh", "Rh", "Rh", "Rh", "Rh", "Ge", "Ge", "Ge", "Ge", "Ge", "Ge", "Rh", "Rh", "Rh", "Rh", "Rh", "Rh", "Ge", "Ge", "Ge", "Ge", "Ge", "Ge"], "cartesian_positions_angstrom": [[-5.105, 0.081, -14.287], [-1.817, -2.621, -14.274], [-7.928, -1.36, -13.958], [-4.702, -7.102, -14.036], [-7.526, -5.458, -14.065], [-4.657, -3.988, -14.069], [-2.753, -0.414, -13.334], [-8.778, -3.499, -13.082], [-5.79, -1.911, -12.885], [-6.085, 1.777, -12.782], [-2.756, -3.989, -12.461], [-5.426, -5.487, -12.348], [-4.663, -0.098, -11.624], [-1.911, -1.802, -11.477], [-4.425, 2.65, -11.298], [-4.61, -7.498, -10.991], [-4.701, -3.068, -10.884], [-7.775, -2.965, -10.856], [-6.188, 3.95, -10.212], [-3.0, -4.338, -9.952], [-6.289, -4.47, -9.995], [-3.02, -0.134, -9.923], [-1.522, -3.264, -9.911], [-4.532, 1.076, -9.882], [-6.152, 0.105, -9.864], [-4.628, -6.563, -8.614], [-7.701, -2.175, -8.566], [-4.621, -2.182, -8.556], [-3.102, -5.456, -8.468], [-6.156, 3.241, -8.453], [-6.157, -1.084, -8.442], [-4.606, 2.173, -8.417], [-1.531, -2.19, -8.407], [-6.155, -5.446, -8.422], [-3.066, -1.125, -8.377], [-4.625, -7.616, -6.987], [-4.616, -3.261, -6.968], [-7.697, -3.262, -6.976], [-3.082, -8.696, -6.956], [-3.088, -4.358, -6.923], [-6.149, -4.343, -6.921], [-3.082, 0.002, -6.895], [-4.618, 1.086, -6.887], [-6.155, -0.003, -6.892], [-1.538, -3.284, -6.885], [-4.614, -2.178, -5.402], [-6.157, -5.435, -5.384], [-4.621, 2.188, -5.375], [-6.156, -1.102, -5.377], [-1.537, -2.173, -5.375], [-3.082, -5.448, -5.391], [-4.621, -6.532, -5.416], [-3.076, -1.09, -5.37], [-7.699, -2.182, -5.409], [-6.159, 3.279, -5.394], [-3.079, 0.0, -3.848], [-4.618, -3.265, -3.848], [-6.157, -4.354, -3.848], [-4.618, 1.088, -3.848], [0.0, 0.0, -3.848], [-1.539, -3.265, -3.848], [-3.079, -4.354, -3.848], [-1.539, 1.088, -3.848], [-6.157, 0.0, -3.848], [-7.696, -3.265, -3.848], [-4.618, -6.531, -2.309], [-3.079, -1.088, -2.309], [-4.618, -2.177, -2.309], [-6.157, -5.442, -2.309], [-7.696, -2.177, -2.309], [-6.157, 3.265, -2.309], [-1.539, -2.177, -2.309], [-3.079, -5.442, -2.309], [-4.618, 2.177, -2.309], [-6.157, -1.088, -2.309], [-3.079, -4.354, -0.77], [-1.539, 1.088, -0.77], [-3.079, 0.0, -0.77], [-4.618, -3.265, -0.77], [-6.157, 0.0, -0.77], [-7.696, -3.265, -0.77], [0.0, 0.0, -0.77], [-1.539, -3.265, -0.77], [-6.157, -4.354, -0.77], [-4.618, 1.088, -0.77], [-1.539, -2.177, 0.77], [-3.079, -5.442, 0.77], [-4.618, -6.531, 0.77], [-3.079, -1.088, 0.77], [-4.618, 2.177, 0.77], [-6.157, -1.088, 0.77], [-7.696, -2.177, 0.77], [-6.157, 3.265, 0.77], [-4.618, -2.177, 0.77], [-6.157, -5.442, 0.77], [0.0, 0.0, 2.309], [-1.539, -3.265, 2.309], [-3.079, -4.354, 2.309], [-1.539, 1.088, 2.309], [-6.157, -4.354, 2.309], [-4.618, 1.088, 2.309], [-6.157, 0.0, 2.309], [-7.696, -3.265, 2.309], [-3.079, 0.0, 2.309], [-4.618, -3.265, 2.309], [-7.696, -2.177, 3.848], [-6.157, 3.265, 3.848], [-1.539, -2.177, 3.848], [-3.079, -5.442, 3.848], [-4.618, -2.177, 3.848], [-6.157, -5.442, 3.848], [-4.618, 2.177, 3.848], [-6.157, -1.088, 3.848], [-4.618, -6.531, 3.848], [-3.079, -1.088, 3.848], [-6.156, -0.003, 5.375], [-7.695, -3.253, 5.415], [0.009, 0.007, 5.401], [-1.533, -3.266, 5.383], [-3.083, -0.006, 5.39], [-4.623, -3.272, 5.395], [-6.16, -4.351, 5.378], [-4.617, 1.07, 5.355], [-3.076, -4.349, 5.382], [-1.538, 1.089, 5.426], [-6.169, -5.456, 6.891], [-1.527, -2.134, 6.894], [-3.098, -1.118, 6.9], [-6.108, 3.253, 6.904], [-4.592, 2.143, 6.888], [-3.065, -5.427, 6.945], [-4.635, -2.195, 6.948], [-6.172, -1.095, 6.932], [-7.706, -2.173, 6.98], [-4.62, -6.531, 7.006], [-3.094, -4.234, 8.386], [-6.108, 0.112, 8.36], [-4.573, 1.065, 8.381], [-1.548, -3.12, 8.453], [-6.232, -4.415, 8.424], [-4.68, -3.285, 8.516], [-7.671, -3.235, 8.572], [-3.18, -0.177, 8.55], [-5.928, 4.068, 8.612], [-4.508, -7.489, 9.164], [-1.582, -1.459, 9.847], [-7.133, -2.251, 10.15], [-4.779, 2.385, 10.085], [-4.683, -1.93, 10.138], [-4.729, -4.828, 10.156], [-1.457, -4.226, 10.179], [-5.381, 0.194, 11.227], [-2.717, 1.742, 11.172], [-2.819, -5.455, 11.659], [-5.732, 3.78, 11.761], [-2.554, -2.11, 11.915], [-5.636, -3.372, 12.013], [-1.701, 0.073, 12.736], [-7.93, -2.911, 12.751], [-4.637, -1.37, 12.947], [-7.363, 0.267, 12.927], [-4.504, 1.749, 12.942], [-4.794, -5.592, 12.932], [-6.859, -4.903, 14.084], [-6.708, 2.404, 13.994], [-3.556, -3.57, 14.067], [-3.748, -7.083, 14.636], [-3.641, 0.186, 14.648], [-6.642, -1.34, 14.653], [-1.485, -0.442, 15.667], [-4.426, -1.905, 15.719], [-7.721, -3.287, 15.628], [-4.889, -4.99, 15.671], [-4.856, 2.245, 15.746], [-1.575, -3.541, 15.703], [-2.643, 1.658, 16.774], [-5.608, 0.126, 16.8], [-2.623, -5.526, 16.743], [-5.728, 3.846, 17.407], [-2.53, -2.046, 17.406], [-5.684, -3.362, 17.378], [-1.795, 0.063, 18.47], [-4.672, -1.383, 18.515], [-7.913, -2.808, 18.401], [-4.572, -5.484, 18.4], [-4.607, 1.708, 18.545], [-7.53, 0.264, 18.524], [-6.806, -4.915, 19.44], [-6.75, 2.364, 19.566], [-3.579, -3.524, 19.582], [-3.777, -7.068, 20.068], [-3.613, 0.197, 20.211], [-6.611, -1.423, 20.144]]}}, {"contact_face": "(011)", "contact_strains_percent": [4.2, -5.7], "area_angstrom2": 40.2, "formula": "C41Ge17Rh21Si45", "electron_barrier_eV": 0.77, "hole_barrier_eV": 1.46, "interface_energy_J_per_m2": 1.7, "k_mesh": [6, 4, 1], "largest_force_eV_per_angstrom": 0.112, "relaxation_settled": true, "thickest_mixed_layer_angstrom": 0.0, "contact_atoms": 38, "contact_atoms_over_3.6_angstrom_from_the_semiconductors": 24, "structure_from_the_learned_potential": {"lattice_angstrom": [[3.079, 4.354, 0.0], [-6.157, 4.354, 0.0], [2.206, -1.785, 37.07]], "species": ["Rh", "Rh", "Rh", "Rh", "Ge", "Ge", "Ge", "Ge", "Rh", "Rh", "Rh", "Rh", "Rh", "Si", "Si", "C", "Si", "Si", "Si", "C", "Si", "C", "C", "C", "C", "Si", "C", "Si", "Si", "Si", "C", "Si", "C", "Si", "C", "Si", "C", "Si", "C", "Si", "C", "Si", "C", "Si", "C", "Si", "C", "Si", "C", "Si", "C", "Si", "C", "Si", "C", "Si", "C", "Si", "C", "Si", "C", "Si", "C", "Si", "C", "Si", "C", "Si", "C", "Si", "C", "Si", "C", "Si", "C", "Si", "C", "Si", "Si", "C", "Si", "C", "C", "Si", "C", "C", "C", "Si", "Si", "Si", "C", "C", "Si", "Si", "C", "C", "Si", "Si", "Si", "Ge", "Rh", "Rh", "Rh", "Rh", "Ge", "Ge", "Ge", "Ge", "Rh", "Rh", "Rh", "Rh", "Ge", "Ge", "Ge", "Ge", "Rh", "Rh", "Rh", "Rh", "Ge", "Ge", "Ge", "Ge"], "cartesian_positions_angstrom": [[-2.944, 6.41, -15.023], [-1.428, 2.038, -14.662], [-4.044, 3.927, -14.52], [0.483, 3.948, -14.443], [2.763, 4.164, -13.787], [-0.508, 6.065, -13.386], [-3.037, 5.567, -12.788], [-0.173, 2.475, -12.528], [-2.427, 3.377, -11.979], [-5.16, 4.668, -11.9], [1.965, 2.814, -11.368], [-1.369, 5.836, -10.855], [-1.605, 1.181, -10.743], [-0.112, 3.964, -10.235], [-3.035, 4.36, -9.98], [-4.549, 5.425, -9.926], [-6.116, 4.311, -9.822], [-1.566, 2.132, -8.546], [-1.508, 6.538, -8.539], [-0.03, 3.217, -8.495], [1.536, 2.178, -8.452], [-3.05, 3.287, -8.437], [-3.069, 7.59, -8.35], [-1.528, 5.448, -6.963], [1.529, 5.422, -6.959], [-0.013, 4.341, -6.969], [-4.619, 5.447, -6.906], [-3.072, 4.367, -6.918], [0.006, 0.006, -6.875], [-1.532, 6.529, -5.4], [-3.076, 3.268, -5.388], [-4.619, 6.536, -5.378], [-3.076, 7.614, -5.363], [-1.545, 2.172, -5.407], [-0.006, 3.265, -5.404], [-3.079, 4.354, -3.848], [-1.539, 5.442, -3.848], [-6.157, 4.354, -3.848], [-4.618, 5.442, -3.848], [0.0, 4.354, -3.848], [-1.539, 1.088, -3.848], [-1.539, 6.531, -2.309], [-3.079, 3.265, -2.309], [-4.618, 6.531, -2.309], [-3.079, 7.619, -2.309], [-1.539, 2.177, -2.309], [0.0, 3.265, -2.309], [-3.079, 4.354, -0.77], [-1.539, 5.442, -0.77], [-6.157, 4.354, -0.77], [-4.618, 5.442, -0.77], [0.0, 4.354, -0.77], [-1.539, 1.088, -0.77], [-1.539, 6.531, 0.77], [-3.079, 3.265, 0.77], [-4.618, 6.531, 0.77], [-3.079, 7.619, 0.77], [-1.539, 2.177, 0.77], [0.0, 3.265, 0.77], [-3.079, 4.354, 2.309], [-1.539, 5.442, 2.309], [-6.157, 4.354, 2.309], [-4.618, 5.442, 2.309], [0.0, 4.354, 2.309], [-1.539, 1.088, 2.309], [-1.539, 6.531, 3.848], [-3.079, 3.265, 3.848], [-4.618, 6.531, 3.848], [-3.079, 7.619, 3.848], [-1.539, 2.177, 3.848], [0.0, 3.265, 3.848], [-3.079, 4.348, 5.39], [-1.543, 5.44, 5.385], [-6.158, 4.351, 5.397], [-4.618, 5.438, 5.39], [0.001, 4.357, 5.382], [-1.536, 1.09, 5.396], [1.537, 2.174, 6.922], [-1.546, 6.524, 6.925], [0.007, 3.273, 6.92], [-1.53, 2.184, 6.935], [-3.082, 3.255, 6.932], [-3.082, 7.615, 6.949], [0.004, 4.384, 8.439], [-1.557, 5.428, 8.451], [-4.623, 5.42, 8.462], [-1.515, 1.092, 8.492], [-3.084, 4.332, 8.48], [-0.001, -0.012, 8.506], [1.516, 2.193, 9.939], [0.03, 3.334, 9.961], [-3.11, 3.195, 9.973], [-1.564, 6.458, 10.024], [-1.492, 2.197, 10.031], [-3.083, 7.583, 10.044], [-1.6, 5.323, 11.493], [0.024, 4.417, 11.557], [-2.625, 3.802, 11.665], [-3.245, 8.126, 11.863], [-4.878, 5.726, 12.174], [-1.349, 1.614, 12.335], [-2.668, 6.159, 13.207], [0.892, 3.456, 13.46], [-3.913, 3.721, 13.525], [-0.308, 5.694, 14.171], [-3.134, 8.344, 14.458], [-0.197, 2.253, 15.34], [-2.858, 4.925, 15.403], [-2.498, 2.637, 16.171], [-4.048, 6.973, 16.203], [-5.158, 4.54, 16.499], [-0.524, 4.517, 16.38], [-1.699, 6.579, 17.301], [1.712, 4.911, 17.366], [-1.598, 3.337, 18.385], [-4.394, 5.994, 18.463], [-3.966, 3.68, 19.2], [0.624, 3.708, 19.339], [-0.506, 1.239, 19.597], [-2.071, 5.599, 19.535], [-3.148, 7.667, 20.392], [0.246, 6.038, 20.29], [-3.074, 4.245, 21.456], [0.466, 2.531, 21.528]]}, "structure_relaxed_in_r2scan": {"lattice_angstrom": [[3.079, 4.354, 0.0], [-6.157, 4.354, 0.0], [2.088, -1.842, 36.947]], "species": ["Rh", "Rh", "Rh", "Rh", "Ge", "Ge", "Ge", "Ge", "Rh", "Rh", "Rh", "Rh", "Rh", "Si", "Si", "C", "Si", "Si", "Si", "C", "Si", "C", "C", "C", "C", "Si", "C", "Si", "Si", "Si", "C", "Si", "C", "Si", "C", "Si", "C", "Si", "C", "Si", "C", "Si", "C", "Si", "C", "Si", "C", "Si", "C", "Si", "C", "Si", "C", "Si", "C", "Si", "C", "Si", "C", "Si", "C", "Si", "C", "Si", "C", "Si", "C", "Si", "C", "Si", "C", "Si", "C", "Si", "C", "Si", "C", "Si", "Si", "C", "Si", "C", "C", "Si", "C", "C", "C", "Si", "Si", "Si", "C", "C", "Si", "Si", "C", "C", "Si", "Si", "Si", "Ge", "Rh", "Rh", "Rh", "Rh", "Ge", "Ge", "Ge", "Ge", "Rh", "Rh", "Rh", "Rh", "Ge", "Ge", "Ge", "Ge", "Rh", "Rh", "Rh", "Rh", "Ge", "Ge", "Ge", "Ge"], "cartesian_positions_angstrom": [[-2.827, 6.37, -15.064], [-1.299, 2.041, -14.595], [-3.87, 3.843, -14.481], [0.629, 3.928, -14.422], [2.933, 4.13, -13.816], [-0.335, 6.036, -13.308], [-2.913, 5.515, -12.83], [-0.065, 2.442, -12.506], [-2.263, 3.396, -11.818], [-5.038, 4.557, -11.845], [2.056, 2.744, -11.414], [-1.32, 5.909, -10.854], [-1.62, 1.079, -10.787], [-0.166, 3.929, -10.262], [-2.984, 4.434, -9.91], [-4.524, 5.441, -9.929], [-6.105, 4.269, -9.842], [-1.583, 2.112, -8.56], [-1.521, 6.563, -8.521], [-0.053, 3.204, -8.517], [1.523, 2.182, -8.446], [-3.049, 3.295, -8.418], [-3.084, 7.6, -8.337], [-1.531, 5.453, -6.957], [1.514, 5.414, -6.966], [-0.028, 4.334, -6.971], [-4.628, 5.448, -6.904], [-3.074, 4.374, -6.901], [-0.006, 0.01, -6.868], [-1.535, 6.534, -5.397], [-3.079, 3.27, -5.38], [-4.624, 6.537, -5.377], [-3.082, 7.615, -5.36], [-1.553, 2.172, -5.41], [-0.013, 3.262, -5.408], [-3.079, 4.354, -3.848], [-1.539, 5.442, -3.848], [-6.157, 4.354, -3.848], [-4.618, 5.442, -3.848], [0.0, 4.354, -3.848], [-1.539, 1.088, -3.848], [-1.539, 6.531, -2.309], [-3.079, 3.265, -2.309], [-4.618, 6.531, -2.309], [-3.079, 7.619, -2.309], [-1.539, 2.177, -2.309], [0.0, 3.265, -2.309], [-3.079, 4.354, -0.77], [-1.539, 5.442, -0.77], [-6.157, 4.354, -0.77], [-4.618, 5.442, -0.77], [0.0, 4.354, -0.77], [-1.539, 1.088, -0.77], [-1.539, 6.531, 0.77], [-3.079, 3.265, 0.77], [-4.618, 6.531, 0.77], [-3.079, 7.619, 0.77], [-1.539, 2.177, 0.77], [0.0, 3.265, 0.77], [-3.079, 4.354, 2.309], [-1.539, 5.442, 2.309], [-6.157, 4.354, 2.309], [-4.618, 5.442, 2.309], [0.0, 4.354, 2.309], [-1.539, 1.088, 2.309], [-1.539, 6.531, 3.848], [-3.079, 3.265, 3.848], [-4.618, 6.531, 3.848], [-3.079, 7.619, 3.848], [-1.539, 2.177, 3.848], [0.0, 3.265, 3.848], [-3.074, 4.35, 5.389], [-1.538, 5.444, 5.387], [-6.154, 4.354, 5.398], [-4.613, 5.441, 5.388], [0.005, 4.36, 5.382], [-1.533, 1.094, 5.399], [1.545, 2.18, 6.921], [-1.538, 6.531, 6.929], [0.014, 3.278, 6.916], [-1.522, 2.191, 6.942], [-3.073, 3.261, 6.929], [-3.074, 7.621, 6.952], [0.019, 4.387, 8.436], [-1.542, 5.435, 8.454], [-4.611, 5.428, 8.454], [-1.504, 1.1, 8.498], [-3.073, 4.342, 8.473], [0.012, -0.002, 8.511], [1.534, 2.2, 9.934], [0.049, 3.33, 9.947], [-3.096, 3.217, 9.965], [-1.543, 6.479, 10.025], [-1.486, 2.196, 10.054], [-3.067, 7.592, 10.057], [-1.566, 5.323, 11.486], [0.041, 4.389, 11.543], [-2.591, 3.81, 11.659], [-3.216, 8.118, 11.888], [-4.914, 5.737, 12.165], [-1.348, 1.599, 12.402], [-2.675, 6.093, 13.163], [0.91, 3.445, 13.442], [-3.981, 3.684, 13.434], [-0.268, 5.713, 14.073], [-3.134, 8.259, 14.51], [-0.312, 2.209, 15.24], [-3.056, 4.938, 15.383], [-2.634, 2.648, 16.142], [-4.215, 7.012, 16.263], [-5.291, 4.559, 16.582], [-0.659, 4.514, 16.201], [-1.806, 6.547, 17.238], [1.557, 4.964, 17.259], [-1.58, 3.331, 18.292], [-4.328, 5.926, 18.458], [-3.924, 3.593, 19.112], [0.649, 3.635, 19.23], [-0.482, 1.16, 19.47], [-2.054, 5.547, 19.494], [-3.106, 7.629, 20.319], [0.292, 5.974, 20.19], [-3.081, 4.165, 21.355], [0.483, 2.453, 21.417]]}}], "notes_on_the_results": {"notes": ["the search could add or remove atoms at the chemical potentials given, as if from a reservoir, and the interface energy includes what that gained; had the two crystals been their only source, with pure elements left over, the same cells would give 2.48 J/m², or less if those elements reacted in turn", "the learned potential has this contact's own cell up to 4% from r²SCAN's, so its choice of cells, and the strain energy that the interface energy rests on, are less sure"]}, "run_times": ["structure search with the learned potential PET-MAD, 2 runs (124 to 193 atoms): 676 to 1,148 s each on 16 vCPUs (AMD EPYC).", "r²SCAN relaxation in our DFT code, 2 runs (124 to 193 atoms): 184 to 225 s each on 16 vCPUs (AMD EPYC).", "r²SCAN single point in our DFT code (193 atoms): 1,051 s on 16 vCPUs (AMD EPYC).", "r²SCAN single point in our DFT code (124 atoms): 133 s on 16 vCPUs (Intel Xeon)."]}